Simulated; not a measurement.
{"formula": "LaY2Mg2", "space_group": "Cmcm", "property": "relaxed structure and formation energy", "method": {"name": "r²SCAN", "program": "dft", "known_error": "On alloys and other crystals with few anions or none in our tests, it missed measured formation enthalpies by 0.05 eV per atom and volumes by 1.5% on average. Its competing phases and elements may have used any of our builds. Put on one zero, their energies agreed within 0.13 meV per atom in nine of ten, but about one magnetic run in fifty ended in another state."}, "notes": ["A learned potential took the relaxation's first steps, and DFT finished it. No distortion of lower symmetry was looked for, except any that an order of spins or orbitals brings, so the crystal may be unstable against one.", "In our tests the cohesive energies of 22 transition metals missed by 0.4 eV per atom on average, and a compound carries its elements' errors in proportion.", "The states at the Fermi level are averaged over about 0.1 eV.", "A label such as Y1 counts that element's sites, in the structure's order.", "The formation energy is relative to double hcp La, hcp Y (ferromagnetic in r²SCAN, unlike the real metal; the moments lower that metal by about 40 meV per Y atom) and hcp Mg.", "Our list of phases has no other structure of this formula, so none was compared."], "structure": {"cell": {"a": 3.803, "b": 28.354, "c": 5.616}, "sites": [["La", "4c", 0, 0.1505, 0.25], ["Y", "4c", 0, 0.7648, 0.25], ["Y", "4c", 0, 0.954, 0.25], ["Mg", "4c", 0, 0.3602, 0.25], ["Mg", "4c", 0, 0.5493, 0.25]], "relaxed_in": "r²SCAN", "before_relaxation": {"source": "a calculated one from the Alexandria database", "space_group": "Cmcm", "cell": {"a": 3.816, "b": 28.134, "c": 5.567}, "sites": [["La", "4c", 0, 0.1493, 0.25], ["Y", "4c", 0, 0.7632, 0.25], ["Y", "4c", 0, 0.9535, 0.25], ["Mg", "4c", 0, 0.359, 0.25], ["Mg", "4c", 0, 0.5488, 0.25]]}}, "values": {"formation_energy_eV_per_atom": null, "energy_above_hull_meV_per_atom": 23, "cohesive_energy_eV_per_atom": 3.19, "band_gap_eV": 0.0, "states_at_fermi_level_per_eV_per_atom": 0.98, "unenhanced_sommerfeld_coefficient_mJ_per_K2_per_mol_of_atoms": 2.31, "density_g_per_cm3": 4.01, "volume_Å3_per_atom": 30.28, "magnetic_order": "antiferromagnetic", "kind_of_order_is_decided_in_this_method": true, "net_moment_μB_per_formula_unit": 0.0, "dimensions_of_bonding": 3, "is_polar": false, "nearest_neighbours_Å": {"Y–Mg": 3.27, "La–Mg": 3.4}, "neighbours": {"La": "6 Mg (4 at 3.40 and 2 at 3.44 Å), 4 Y (2 at 3.70 and 2 at 3.76 Å) and 2 La at 3.80 Å", "Y1": "2 Mg at 3.31 Å, 6 Y (4 at 3.49 and 2 at 3.80 Å) and 4 La (2 at 3.70 and 2 at 3.76 Å) [anticuboctahedron]", "Y2": "8 Mg (2 at 3.27, 2 at 3.30 and 4 at 3.39 Å) and 4 Y (2 at 3.80 and 2 at 3.83 Å)", "Mg1": "4 Y (2 at 3.27 and 2 at 3.31 Å) and 4 La at 3.40 Å", "Mg2": "6 Y (2 at 3.30 and 4 at 3.39 Å) and 2 La at 3.44 Å"}, "shortest_distances_of_other_pairs_Å": {"Mg–Mg": 3.8}, "lowest_mixture_of_other_formulas": [{"formula": "LaMg", "space_group": "Pm-3m", "share_of_atoms": 0.4, "formation_energy_eV_per_atom": null, "structure_is_from": "the Materials Project"}, {"formula": "YMg", "space_group": "Pm-3m", "share_of_atoms": 0.4, "formation_energy_eV_per_atom": -0.112, "structure_is_from": "the Materials Project"}, {"formula": "Y", "share_of_atoms": 0.2}], "energy_above_that_mixture_meV_per_atom": 23}, "notes_on_the_results": {"notes": ["The hull is built from a list of measured and predicted phases of these elements, in the same method. Most of those were relaxed by a learned potential and then loosely by DFT, which in a few left the potential's cell as it was. Unlike the crystal, the competing phases and elements weren't searched for opposed orders of spins that no one atom holds, which could lower some of them.", "The relaxed crystal is itself among the listed phases, one from Alexandria.", "Each spin is spread over several atoms or lies between them. The spin density's absolute value adds up to 1.00 μB per formula unit, and the moments within atomic spheres, without their signs, to 0.34. The state that counts as parallel spins has a net moment of 0.63 μB per formula unit. DFT often gives a metal weak moments that the real one lacks, so this one's may not be real."]}, "run_times": {"relaxation_and_ground_state": ["The learned potential PET-MAD, first guess at the structure, which DFT may not use (10 atoms): 11 s on 4 vCPUs (AMD EPYC).", "r²SCAN single point, 20 runs: from 14 s (10 atoms, 160 k-points, light settings) to 19 min (20 atoms, 225 k-points, spin-polarised) on 4 vCPUs, summing to 88 min.", "r²SCAN single point, 7 runs: from 12 s (10 atoms, 405 k-points) to 2.5 min (20 atoms, 100 k-points, spin-polarised, light settings) on 16 vCPUs (AMD EPYC), summing to 7.2 min.", "r²SCAN relaxation, 2 runs (spin-polarised): 48 s (10 atoms, 160 k-points, 5 steps) and 6.4 min (20 atoms, 225 k-points, 4 steps) on 16 vCPUs.", "r²SCAN single point with band energies (20 atoms, 225 k-points, bands at 130 k-points, spin-polarised): 6.4 min on 16 vCPUs (Intel Xeon).", "Together these used 11 vCPU-hours."]}}